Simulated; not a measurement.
{"formula": "TaNi6Zn5", "space_group": "Cmmm", "property": "electric field gradients and quadrupole couplings", "method": {"name": "r²SCAN", "program": "our DFT code", "known_error": "In our tests on 74 crystals, 83 quadrupole couplings of various elements lay typically 10% from the measured ones, and within 25% four times in five, though small ones can be far off."}, "notes": ["The gradients are for atoms at rest. Vzz is the tensor's principal value of largest size. A coupling is the size of eQVzz/h, for the isotope's tabulated quadrupole moment Q (Stone, IAEA, INDC(NDS)-0833, 2021). A site's number counts its element's sites in the structure's order.", "Spin–orbit coupling is left out, which can move the gradients at and beside Ta. In our tests it moved some heavy elements' by next to nothing, and Bi's in Bi₂Se₃ by over half."], "caution": "Some of these results are doubtful; see the notes after them.", "structure": {"cell": {"a": 3.835, "b": 11.238, "c": 6.708}, "sites": [["Ta", "2a", 0, 0, 0], ["Ni", "4l", 0, 0.5, 0.2464], ["Ni", "8n", 0, 0.1669, 0.2548], ["Zn", "2d", 0, 0, 0.5], ["Zn", "4i", 0, 0.3266, 0], ["Zn", "4j", 0, 0.3367, 0.5]], "relaxed_in": "r²SCAN", "starting_structure": "a calculated one from the Alexandria database"}, "values": {"sites": {"Ta": {"Vzz_1e21_V_per_m2": 9.99, "asymmetry": 0.37, "isotope": "181Ta", "quadrupole_coupling_size_MHz": 766, "highest_NQR_line_MHz": 162}, "Ni1": {"Vzz_1e21_V_per_m2": -1.05, "asymmetry": 0.01, "isotope": "61Ni", "quadrupole_coupling_size_MHz": 4.11, "highest_NQR_line_MHz": 2.05}, "Ni2": {"Vzz_1e21_V_per_m2": 3.68, "asymmetry": 0.51, "isotope": "61Ni", "quadrupole_coupling_size_MHz": 14.4, "highest_NQR_line_MHz": 7.5}, "Zn1": {"Vzz_1e21_V_per_m2": -2.82, "asymmetry": 0.15, "Vzz_axis": "along c", "isotope": "67Zn", "quadrupole_coupling_size_MHz": 8.31, "highest_NQR_line_MHz": 2.48}, "Zn2": {"Vzz_1e21_V_per_m2": 0.66, "asymmetry": 0.96, "Vzz_axis": "along a", "isotope": "67Zn", "quadrupole_coupling_size_MHz": 1.95, "highest_NQR_line_MHz": 0.518}, "Zn3": {"Vzz_1e21_V_per_m2": -0.74, "asymmetry": 0.74, "Vzz_axis": "along c", "isotope": "67Zn", "quadrupole_coupling_size_MHz": 2.19, "highest_NQR_line_MHz": 0.606}}}, "ground_state": {"method": "r²SCAN", "program": "our DFT code", "energy_above_hull_meV_per_atom": 35, "magnetic_order": "none"}, "notes_on_the_results": {"notes": ["At Zn2, a coarser mesh of k-points changes the gradient by 6%.", "The gradient at Ni1 and Ni2 is less sure than the known error says. In our repeats of gradients over 0.3 × 10²¹ V/m² that passed our other checks, our DFT code's and VASP's sizes differed by over a quarter at 17 of 48 sites of Ni and 12 of 44 of Ir, against 4% of all others.", "At Ta, Ni1 and Ni2, a coarser mesh of k-points may change the gradient by up to a quarter, or by 0.04 × 10²¹ V/m² where it is small.", "Where the asymmetry is near 1, Vzz's sign and axis say little."]}, "run_times": {"this_property": ["Our DFT code, r²SCAN single point with electric field gradients (12 atoms, 1,344 k-points): 32 s on 16 vCPUs (AMD EPYC).", "Our DFT code, r²SCAN single point with electric field gradients (12 atoms, 600 k-points): 52 s on 4 vCPUs (AMD EPYC).", "Together these used 12 vCPU-minutes."]}}